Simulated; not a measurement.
{"formula": "Nd3Ni13B2", "space_group": "P6/mmm", "property": "relaxed structure and ground state", "method": {"name": "revPBE", "program": "our DFT code", "in_general": "The crystal is relaxed with density functional theory in our DFT code, a plane-wave PAW code, using revPBE, a GGA functional, with spin. DFT starts from a learned potential's guess (PET-MAD or PET-OMat) where that lies near the starting structure, and from the starting structure too where the guess goes far. A few collinear magnetic orders are tried wherever a moment survives, and the relaxation keeps the starting symmetry unless such an order lowers it. All this is at 0 K, for perfectly ordered crystals, without zero-point energy, spin–orbit coupling, a Hubbard U or long-range dispersion forces.", "caveats": ["Holding 4f in the core can leave false steps in formation energy against La and Lu, which keep it in the valence. We haven't measured them in revPBE. A frozen 4f shell overstates the lanthanides' contraction. In our r²SCAN tests against measured cells, insulators' volumes were typically 2% too large with Pr or Nd and 1 to 2% too small with Dy to Tm, against 0.5% too large with Y, La or Lu.", "Our PAW files hold the 4f electrons of Nd in the core, as those of a trivalent ion, so its 4f moments and levels are left out unless a method treats that shell by name."]}, "notes": ["Nd is calculated as trivalent, with its 4f electrons held in the core, so their moment and levels are left out. Its PAW file is pslibrary's, regenerated by Quantum ESPRESSO 7.5's atomic code with an added f projector that was set by agreement with VASP.", "Holding 4f in the core can leave false steps in formation energy against La and Lu, which keep it in the valence. We haven't measured them in revPBE. A frozen 4f shell overstates the lanthanides' contraction. In our r²SCAN tests against measured cells, insulators' volumes were typically 2% too large with Pr or Nd and 1 to 2% too small with Dy to Tm, against 0.5% too large with Y, La or Lu."], "values": {"volume_Å3_per_atom": 13.65, "density_g_per_cm3": 8.23, "formation_energy_eV_per_atom": -0.361, "band_gap_eV": 0.0, "magnetic_order_without_4f_moments": "antiferromagnetic", "net_spin_moment_without_4f_moments_μB_per_formula_unit": 0.0, "largest_atomic_spin_moment_without_4f_moments_μB": 0.32}, "structure": {"cell": {"a": 5.073, "c": 11.02}, "sites": [["Nd", "1a", 0, 0, 0], ["Nd", "2e", 0, 0, 0.3282], ["Ni", "3g", 0.5, 0, 0.5], ["Ni", "4h", "1/3", "2/3", 0.3189], ["Ni", "6i", 0.5, 0, 0.1318], ["B", "2c", "1/3", "2/3", 0]], "relaxed_in": "revPBE", "starting_structure": "a measured one from the Crystallography Open Database", "before_relaxation": {"space_group": "P6/mmm", "cell": {"a": 5.005, "c": 10.904}, "sites": [["Nd", "1a", 0, 0, 0], ["Nd", "2e", 0, 0, 0.328], ["Ni", "3g", 0.5, 0, 0.5], ["Ni", "4h", "1/3", "2/3", 0.323], ["Ni", "6i", 0.5, 0, 0.134], ["B", "2c", "1/3", "2/3", 0]]}}, "measured": ["Measured at an unlisted temperature: a = 5.005 Å and c = 10.904 Å (Dopovidi Akademii Nauk Ukrains'koi RSR, Seriya A: Fiziko-Matematichni Ta Tekhnichni Nauki 43, 87, 1981; COD 1510785). The relaxed volume is 3.8% larger. In the measured cell, the relaxed fractional coordinates put every atom within 0.05 Å of its measured place."], "notes_on_the_results": {"notes": ["Relaxed Nd₃Ni₁₃B₂: space group P6/mmm, 18 atoms in the primitive cell, 13.65 Å³ per atom, 8.23 g/cm³", "Neighbours: Nd1 has 12 Ni at 2.92 Å, 6 B at 2.93 Å and 2 Nd at 3.62 Å. Nd2 has 18 Ni (6 at 2.93, 6 at 3.17 and 6 at 3.33 Å) and 2 Nd at 3.62 and 3.79 Å. Ni1 has 8 Ni (4 at 2.48 and 4 at 2.54 Å) and 4 Nd at 3.17 Å [icosahedron]. Ni2 has 9 Ni (3 at 2.48, 3 at 2.53 and 3 at 2.93 Å) and 3 Nd at 2.93 Å. Ni3 has 2 B at 2.06 Å (90° apart), 6 Ni (2 at 2.53 and 4 at 2.54 Å) and 4 Nd (2 at 2.92 and 2 at 3.33 Å) [1 more Ni at 2.91 Å]. B has 6 Ni at 2.06 Å and 3 Nd at 2.93 Å [BNi₆Nd₃ tricapped trigonal prism].", "Formation energy: −0.361 eV per atom, from double hcp Nd (space group P6_3/mmc), ferromagnetic fcc Ni (space group Fm-3m) and α-rhombohedral B (space group R-3m).", "Magnetism: undecided, since the lowest states are too close to rank with confidence. One has a net moment of 1.4 μB per formula unit, and the results here are for another, which is antiferromagnetic, with no net moment. Spins are parallel out to 6.71 Å, and opposed in all of the Ni2–Ni2 pairs at 7.03 Å and in none at 7.09 Å. The spins form (001) layers 2.0 to 7.0 Å apart, three up and three down. The moments within atomic spheres, whose radii are about 0.4 of each atom's shortest bond and so grow with it, are Ni1 ±0.32, Ni2 ±0.20, Ni3 ±0.04 μB. DFT often gives a metal weak moments that the real one lacks, so these may not be real. Nd's 4f moment is left out, since its 4f electrons are held in the core.", "This is the lowest state found from 23 collinear starts. On the structure relaxed from parallel spins, rougher runs with fewer k-points give the states these energies in meV per magnetic atom, by the share of Ni2–Ni2 pairs that are opposed: this order (all at 7.03 Å), −0.2; parallel, 0; no moments, +4.4. With the full k-points, and relaxed only where that promised a gain, this state lies 0.5 meV per magnetic atom below parallel spins. Relaxing this order promised next to no gain, so its structure is the one to which the parallel start relaxed. The atoms that count as magnetic here are 54% of the Ni.", "Band gap (revPBE): none, so it is a metal. The density of states at the Fermi level, averaged over about 0.1 eV, is 0.71 per eV per atom."]}, "run_times": {"this_calculation": ["The learned potential PET-OMat, first guess at the structure, which DFT may not use (18 atoms): 7 s on 4 vCPUs (AMD EPYC).", "Our DFT code, revPBE single point, 11 runs (18 atoms): from 9 s (196 k-points, light settings) to 1.9 min (196 k-points, spin-polarised, light settings) on 4 vCPUs (AMD EPYC), summing to 9.1 min.", "Our DFT code, revPBE single point, 17 runs (spin-polarised): from 16 s (18 atoms, 196 k-points, light settings) to 8.8 min (36 atoms, 96 k-points, light settings) on 16 vCPUs, summing to 23 min.", "Our DFT code, revPBE relaxation (18 atoms, 256 k-points, spin-polarised, 7 steps): 73 s on 16 vCPUs (AMD EPYC).", "Our DFT code, revPBE single point with band energies (36 atoms, 300 k-points, bands at 66 k-points, spin-polarised): 3.9 min on 16 vCPUs (Intel Xeon).", "Together these used 8.1 vCPU-hours."]}}